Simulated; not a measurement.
{"formula": "ScVO4", "space_group": "C2/m", "property": "band gap under pressure", "method": {"name": "r²SCAN, from cells of slightly less and more volume with the shape and atoms relaxed, at 0 K", "program": "dft", "known_error": "In our tests of r²SCAN on nine mostly stiff crystals without moments, the gap's dE/d ln V was on average 1.0 eV from the measured one and its dE/dP 7 meV per GPa, though a soft crystal's error per GPa can be many times that."}, "notes": ["The remaining notes are on the crystal's structure and ground state.", "In our tests on thirteen oxides of pentavalent V, the gap in r²SCAN was from 13% narrower than the measured one to 30% wider, and more often wider."], "caution": "Some of these results are doubtful; see the notes after them.", "values": {"gap_slope_with_pressure_meV_per_GPa": null, "gap_slope_with_log_volume_eV": null, "least_direct_gap_slope_with_log_volume_eV": null, "hydrostatic_bulk_modulus_GPa": null}, "structure": {"cell": {"a": 12.41, "b": 3.727, "c": 6.857, "beta": 106.18}, "sites": [["Sc", "4i", 0.2007, 0, 0.301], ["V", "4i", 0.1008, 0, 0.7363], ["O", "4i", 0.0404, 0, 0.3367], ["O", "4i", 0.1392, 0, 0.9871], ["O", "4i", 0.2408, 0, 0.6367], ["O", "4i", 0.3753, 0, 0.2975]], "relaxed_in": "r²SCAN", "starting_structure": "a calculated one from the Open Quantum Materials Database"}, "ground_state": {"method": "r²SCAN", "program": "dft", "energy_above_hull_meV_per_atom": 88, "band_gap_eV": 2.71, "magnetic_order": "none"}, "notes_on_the_results": {"notes": ["Under pressure the cell's shape doesn't follow smoothly, so the numbers that follow may be far off, and don't count as results. With 2% less and more volume (steps of 0.02 in ln V), and the shape and atoms relaxed, the pressure changes by +1.70 and −1.20 GPa, which is a bulk modulus of 72.4 GPa. Each 1% of volume changes a by 0.03%, b by 0.07% and c by 0.84%, and the angles too. The r²SCAN gap changes by −122 meV when squeezed and by +71 meV when stretched. Those make no single slope. The squeezed side alone gives a dE/d ln V of 6.12 eV and the stretched side 3.57, and neither counts as a result. The least direct gap changes by −60 meV when squeezed and by +46 meV when stretched. Those make no single slope. The squeezed side alone gives a dE/d ln V of 2.99 eV and the stretched side 2.29, and neither counts as a result.", "A small strain leads to a lower energy, so the structure may be unstable, and these results are for it with its symmetry kept.", "The remaining notes are on the crystal's structure and ground state.", "The crystal lies 88 meV per atom above another structure of this formula, a measured one (COD 4501809) in space group I4_1/amd."]}, "run_times": {"this_property": ["r²SCAN relaxation in a fixed cell, 9 runs (12 atoms, 240 k-points): from 8 s (1 step) to 18 s (7 steps) on 16 vCPUs (AMD EPYC), summing to 2.0 min.", "r²SCAN single point with band energies, 3 runs (12 atoms, 72 k-points): from 9 s (bands at 62 k-points) to 11 s (bands at 77 k-points) on 4 vCPUs (AMD EPYC), summing to 31 s.", "Together these used 35 vCPU-minutes."]}}